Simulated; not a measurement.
{"material": "amorphous Hf₂Y₂O₇ on Si", "family": "amorphous insulators on silicon, germanium and other cubic channels", "design": {"channel": "Si", "host": "Y", "guest": "Hf", "share": 0.5, "nitrogen": 0}, "what": "one periodic stack of amorphous Hf₂Y₂O₇ and Si(001), with two interfaces", "formula": "Hf20Y20O86Si88", "method": "A stack is periodic, with two abrupt interfaces on Si(001), and has no native oxide, interlayer, hydrogen or fixed charge. The insulator has just enough extra anions to take the electrons of the faces' cut bonds. The insulator was melted and quenched between the faces by the learned potential PET-MAD, with every mass set to 25 u, under restraints that keep the channel whole, its back bonds free of anions, the anions apart and the film unpolarised. Then r²SCAN relaxed it for up to about eight steps at one k-point, with the channel's inner planes held, and lined up the two sides by the potentials at their atoms. The insulator's edges are medians over 6 cells of the glass alone, which PET-MAD quenched and r²SCAN relaxed. They are from PBE0 with 1/ε∞ of exact exchange, in one snapshot of PET-MAD's zero-point and 300 K vibrations. The channel's edges are HSE06's at r²SCAN's lattice, with the valence edge raised as spin–orbit coupling raises r²SCAN's. The code is our DFT code, but for the channel's lattice and spin–orbit shift and the glass's ε∞, which are VASP's.", "check_against_measurements": {"summary": "This method failed its check, against internal photoemission from one group on 12 channels and photoemission from seven groups on silicon. Between channels, a change in the insulator's conduction edge over the channel's valence edge was 0.68 eV off (root mean square), where 0.5 was allowed and predicting no change gives 0.70. A change of insulator was 0.69 eV off for electrons, against 0.64, and 0.87 for holes, against 0.92. Without silica, both were about twice as far off as predicting no change. Against internal photoemission, the conduction edges of insulators other than silica lay 0.5 eV too low on silicon, on average, and 0.5 eV too high on germanium. Barriers for holes were 0.7 eV too high on average, and Al₂O₃'s and HfO₂'s on silicon 0.9 to 2.3 eV too high. Nine of the alloy channels weren't compared, SiGe among them. The channel's gap, which the barrier for electrons subtracts, is unchecked, as are the density, the permittivity and the bonds.", "properties": {}}, "caveats": ["The potential feels no long-range field, and it sets where the ions near the interface end up, and so the interface's dipole. Melting eight pairs again in r²SCAN moved their mean barriers by up to 0.7 eV, and the standard errors leave that out.", "A stack has a gap if r²SCAN gives it over 0.3 eV at its one k-point. The others are averaged in, and the mean is unsound if they are the majority.", "By our own rule, a cell is partly crystallised if its cations' strongest Bragg peak is over half a perfect crystal's. Glassy ones have 0.15 to 0.4 of it, and some lie between.", "The hybrid's gaps of these glasses can miss those of real films by about 2 eV either way. Silica's is 9.9 eV against a measured 8.9 (Afanas'ev and Stesmans, 2000)."], "against_photoemission": "This very pair wasn't compared. In the check's Al₂Hf₂O₇ on Si, the insulator's conduction edge over the channel's valence edge is 0.76 eV below one group's measured value, and the barrier for holes is 1.77 eV above one group's measured value. In the check's HfO₂ on Si, the insulator's conduction edge over the channel's valence edge is 0.65 eV below the median of 3 series of measurements (whose values span 0.1 eV), and the barrier for holes is 1.12 eV above the median of 6 series of measurements (whose values span 0.6 eV). In the check's Hf₀.₇Si₀.₃O₂ on Si, the insulator's conduction edge over the channel's valence edge is 0.37 eV below the median of 2 series of measurements (whose values span 0.5 eV), and the barrier for holes is 1.20 eV above the median of 2 series of measurements (whose values span 0.6 eV). In the check's Hf₀.₉Si₀.₁O₂ on Si, the insulator's conduction edge over the channel's valence edge is 0.25 eV below one group's measured value, and the barrier for holes is 0.63 eV above one group's measured value. In the check's Y₂O₃ on Si, the insulator's conduction edge over the channel's valence edge is 0.13 eV below the median of 2 series of measurements (whose values span 0.4 eV), and the barrier for holes is 0.14 eV below the median of 2 series of measurements (whose values span 0.8 eV). This design may miss by another amount.", "this_stack": {"electron_barrier_ev": 1.647, "hole_barrier_ev": 3.42, "r2scan_gap_at_one_k_point_ev": 1.294}, "mean_of_all_stacks": {"electron_barrier_ev": 1.878, "hole_barrier_ev": 3.19, "percent_with_a_gap": 100.0}, "partly_crystallised": false, "strongest_bragg_peak_of_the_cations": 0.451, "mean_atom_of_the_channel_faces": {"bonds_to_insulator_anions": 2.0, "bonds_to_insulator_cations": 0.0, "bonds_along_the_face": 0.0, "share_with_under_four_bonds": 0.0}, "largest_force_left_ev_angstrom": 0.186, "quench_ps": 13.8, "structure_from_learned_potential": {"lattice_angstrom": [[10.88, 0.0, 0.0], [0.0, 10.88, 0.0], [0.0, 0.0, 30.58]], "sites_fractional": [["Si", 0.0241, 0.0088, 0.4445], ["Si", 0.2246, 0.2227, 0.4443], ["Si", 0.0189, 0.5316, 0.4503], ["Si", 0.2392, 0.7329, 0.4421], ["Si", 0.511, 0.0254, 0.4471], ["Si", 0.7292, 0.2226, 0.4445], ["Si", 0.5085, 0.538, 0.4443], ["Si", 0.7145, 0.7473, 0.4521], ["Si", 0.117, 0.3766, 0.4047], ["Si", 0.3708, 0.1251, 0.3997], ["Si", 0.1283, 0.8738, 0.3988], ["Si", 0.3753, 0.6306, 0.3955], ["Si", 0.6231, 0.38, 0.4051], ["Si", 0.8731, 0.1153, 0.4015], ["Si", 0.6186, 0.8811, 0.4023], ["Si", 0.8711, 0.639, 0.4074], ["Si", 0.9958, 0.2501, 0.3578], ["Si", 0.2529, 0.9979, 0.3548], ["Si", 0.9964, 0.7497, 0.357], ["Si", 0.2461, 0.4954, 0.3567], ["Si", 0.5002, 0.2543, 0.3574], ["Si", 0.7488, 0.9965, 0.3561], ["Si", 0.5021, 0.7567, 0.3547], ["Si", 0.7533, 0.5037, 0.3597], ["Si", 0.125, 0.125, 0.3113], ["Si", 0.375, 0.375, 0.3113], ["Si", 0.125, 0.625, 0.3113], ["Si", 0.375, 0.875, 0.3113], ["Si", 0.625, 0.125, 0.3113], ["Si", 0.875, 0.375, 0.3113], ["Si", 0.625, 0.625, 0.3113], ["Si", 0.875, 0.875, 0.3113], ["Si", 0.0, 0.0, 0.2668], ["Si", 0.25, 0.25, 0.2668], ["Si", 0.0, 0.5, 0.2668], ["Si", 0.25, 0.75, 0.2668], ["Si", 0.5, 0.0, 0.2668], ["Si", 0.75, 0.25, 0.2668], ["Si", 0.5, 0.5, 0.2668], ["Si", 0.75, 0.75, 0.2668], ["Si", 0.125, 0.375, 0.2224], ["Si", 0.375, 0.125, 0.2224], ["Si", 0.125, 0.875, 0.2224], ["Si", 0.375, 0.625, 0.2224], ["Si", 0.625, 0.375, 0.2224], ["Si", 0.875, 0.125, 0.2224], ["Si", 0.625, 0.875, 0.2224], ["Si", 0.875, 0.625, 0.2224], ["Si", 0.0, 0.25, 0.1779], ["Si", 0.25, 0.0, 0.1779], ["Si", 0.0, 0.75, 0.1779], ["Si", 0.25, 0.5, 0.1779], ["Si", 0.5, 0.25, 0.1779], ["Si", 0.75, 0.0, 0.1779], ["Si", 0.5, 0.75, 0.1779], ["Si", 0.75, 0.5, 0.1779], ["Si", 0.125, 0.125, 0.1334], ["Si", 0.375, 0.375, 0.1334], ["Si", 0.125, 0.625, 0.1334], ["Si", 0.375, 0.875, 0.1334], ["Si", 0.625, 0.125, 0.1334], ["Si", 0.875, 0.375, 0.1334], ["Si", 0.625, 0.625, 0.1334], ["Si", 0.875, 0.875, 0.1334], ["Si", 0.006, 0.9932, 0.0873], ["Si", 0.253, 0.2472, 0.0907], ["Si", 0.0041, 0.4948, 0.0871], ["Si", 0.2556, 0.7465, 0.0854], ["Si", 0.5051, 0.9955, 0.0878], ["Si", 0.7524, 0.2475, 0.0869], ["Si", 0.5023, 0.499, 0.0876], ["Si", 0.7556, 0.7456, 0.0889], ["Si", 0.1357, 0.3681, 0.0438], ["Si", 0.3798, 0.1273, 0.0464], ["Si", 0.1339, 0.8707, 0.0388], ["Si", 0.386, 0.6234, 0.039], ["Si", 0.6251, 0.3717, 0.0421], ["Si", 0.8772, 0.1156, 0.043], ["Si", 0.6372, 0.8723, 0.0433], ["Si", 0.8774, 0.6189, 0.0425], ["Si", 0.0222, 0.2219, 0.0019], ["Si", 0.2462, 0.0271, 0.9985], ["Si", 0.9861, 0.7562, 0.9965], ["Si", 0.2829, 0.4691, 0.9972], ["Si", 0.4871, 0.2575, 0.9978], ["Si", 0.7814, 0.9705, 0.9949], ["Si", 0.5355, 0.7371, 0.9958], ["Si", 0.7312, 0.5134, 0.9973], ["Y", 0.231, 0.7319, 0.6291], ["O", 0.9669, 0.8789, 0.8902], ["Hf", 0.6027, 0.463, 0.8149], ["O", 0.6252, 0.3212, 0.7705], ["Hf", 0.3868, 0.0316, 0.7282], ["O", 0.7361, 0.4068, 0.6864], ["O", 0.1718, 0.4492, 0.5581], ["Hf", 0.3076, 0.3953, 0.6233], ["O", 0.2204, 0.0256, 0.6876], ["O", 0.9682, 0.6915, 0.7084], ["O", 0.8645, 0.778, 0.577], ["O", 0.1694, 0.0313, 0.8337], ["Y", 0.7218, 0.6153, 0.9023], ["Y", 0.5154, 0.0002, 0.9248], ["Y", 0.3972, 0.7149, 0.7358], ["Y", 0.2947, 0.2015, 0.8205], ["Hf", 0.2665, 0.8682, 0.8295], ["O", 0.5412, 0.1841, 0.9566], ["Hf", 0.564, 0.1753, 0.6126], ["O", 0.8839, 0.8637, 0.9843], ["O", 0.7599, 0.1579, 0.7232], ["O", 0.0586, 0.5176, 0.7823], ["O", 0.8472, 0.0395, 0.552], ["O", 0.3643, 0.895, 0.612], ["O", 0.6393, 0.63, 0.9774], ["O", 0.6247, 0.2649, 0.5545], ["O", 0.8873, 0.6388, 0.8622], ["O", 0.2048, 0.8411, 0.8926], ["O", 0.1223, 0.2508, 0.7926], ["O", 0.9752, 0.3695, 0.7104], ["O", 0.9456, 0.3619, 0.8749], ["O", 0.5486, 0.5593, 0.7363], ["Hf", 0.9951, 0.1216, 0.8116], ["O", 0.4048, 0.477, 0.5679], ["Y", 0.7894, 0.7163, 0.7469], ["O", 0.0278, 0.052, 0.7518], ["O", 0.4706, 0.0896, 0.6618], ["O", 0.2189, 0.9699, 0.5545], ["Hf", 0.3751, 0.8817, 0.5423], ["O", 0.5037, 0.8176, 0.9536], ["Hf", 0.0037, 0.522, 0.5632], ["O", 0.9625, 0.5109, 0.4987], ["O", 0.9452, 0.1159, 0.881], ["Hf", 0.8027, 0.2181, 0.5511], ["O", 0.2062, 0.2649, 0.6482], ["O", 0.6099, 0.1364, 0.461], ["O", 0.2806, 0.9102, 0.7624], ["O", 0.3165, 0.2133, 0.7383], ["O", 0.1103, 0.5347, 0.8683], ["O", 0.2992, 0.7669, 0.4902], ["Y", 0.1041, 0.5472, 0.7119], ["Y", 0.0337, 0.8772, 0.5515], ["O", 0.9722, 0.1525, 0.6609], ["Y", 0.4493, 0.317, 0.5241], ["O", 0.1231, 0.1153, 0.9822], ["O", 0.4605, 0.4041, 0.6625], ["O", 0.8647, 0.255, 0.798], ["Hf", 0.8041, 0.3411, 0.745], ["Hf", 0.5211, 0.6203, 0.5847], ["O", 0.217, 0.5044, 0.9527], ["O", 0.7487, 0.1943, 0.6252], ["O", 0.3859, 0.7188, 0.8089], ["O", 0.9677, 0.2806, 0.9572], ["Hf", 0.0622, 0.7229, 0.8871], ["Hf", 0.6146, 0.5373, 0.6729], ["O", 0.118, 0.1222, 0.4569], ["O", 0.4781, 0.0849, 0.782], ["O", 0.738, 0.8236, 0.4967], ["Hf", 0.9392, 0.4878, 0.83], ["O", 0.7714, 0.4592, 0.9495], ["Y", 0.1145, 0.3726, 0.9142], ["O", 0.4572, 0.9736, 0.4932], ["Hf", 0.8124, 0.9733, 0.879], ["Hf", 0.8862, 0.7572, 0.6466], ["O", 0.1382, 0.7388, 0.8201], ["Hf", 0.8274, 0.0589, 0.6745], ["Y", 0.6735, 0.1175, 0.7961], ["O", 0.4193, 0.5048, 0.4867], ["O", 0.9956, 0.9244, 0.4859], ["Y", 0.1182, 0.203, 0.716], ["O", 0.347, 0.7, 0.5655], ["O", 0.5807, 0.6184, 0.8512], ["O", 0.224, 0.7341, 0.6993], ["O", 0.219, 0.224, 0.886], ["O", 0.0557, 0.8377, 0.633], ["O", 0.4839, 0.8804, 0.7093], ["O", 0.7022, 0.4145, 0.8642], ["Y", 0.7985, 0.2712, 0.9083], ["O", 0.5816, 0.0207, 0.5817], ["O", 0.2978, 0.2635, 0.4872], ["Y", 0.4282, 0.3781, 0.7369], ["O", 0.2102, 0.5337, 0.6449], ["O", 0.9183, 0.3477, 0.5729], ["O", 0.8367, 0.999, 0.8138], ["O", 0.7381, 0.0156, 0.9462], ["O", 0.111, 0.6798, 0.5531], ["O", 0.6783, 0.1153, 0.8691], ["Y", 0.1308, 0.0341, 0.9064], ["Y", 0.2704, 0.0803, 0.6219], ["O", 0.6446, 0.8114, 0.7811], ["O", 0.4364, 0.9255, 0.8584], ["O", 0.1529, 0.6121, 0.4624], ["O", 0.8795, 0.8959, 0.7002], ["O", 0.8036, 0.2606, 0.4884], ["O", 0.3922, 0.231, 0.5882], ["O", 0.6854, 0.8287, 0.8809], ["O", 0.4189, 0.4039, 0.8133], ["O", 0.7501, 0.9139, 0.6315], ["O", 0.4792, 0.6694, 0.6453], ["Hf", 0.5541, 0.7945, 0.8351], ["O", 0.6562, 0.5258, 0.6075], ["Y", 0.2405, 0.5562, 0.8136], ["Y", 0.5443, 0.8815, 0.6435], ["Y", 0.8904, 0.3521, 0.6446], ["O", 0.024, 0.691, 0.9509], ["O", 0.9411, 0.5649, 0.6242], ["O", 0.7871, 0.5124, 0.7813], ["Y", 0.0923, 0.884, 0.7173], ["Hf", 0.7303, 0.8946, 0.5587], ["O", 0.3869, 0.3639, 0.9841], ["Hf", 0.2654, 0.582, 0.5257], ["O", 0.3112, 0.0106, 0.951], ["O", 0.5685, 0.7896, 0.5659], ["O", 0.6142, 0.6344, 0.4628], ["O", 0.2896, 0.5236, 0.7437], ["O", 0.7259, 0.688, 0.6802]]}, "structure_after_r2scan": {"lattice_angstrom": [[10.88, 0.0, 0.0], [0.0, 10.88, 0.0], [0.0, 0.0, 30.58]], "sites_fractional": [["Si", 0.0249, 0.0156, 0.4448], ["Si", 0.2143, 0.2371, 0.443], ["Si", 0.0084, 0.5331, 0.4474], ["Si", 0.2346, 0.7337, 0.4418], ["Si", 0.5041, 0.0244, 0.4469], ["Si", 0.7258, 0.219, 0.4441], ["Si", 0.5263, 0.5405, 0.4493], ["Si", 0.7215, 0.7599, 0.4487], ["Si", 0.1072, 0.3807, 0.4017], ["Si", 0.3668, 0.1329, 0.4017], ["Si", 0.1273, 0.8782, 0.3991], ["Si", 0.378, 0.6245, 0.4004], ["Si", 0.6239, 0.3795, 0.4062], ["Si", 0.872, 0.1165, 0.4014], ["Si", 0.6127, 0.8839, 0.4008], ["Si", 0.872, 0.6479, 0.4049], ["Si", 0.993, 0.2483, 0.3562], ["Si", 0.2545, 0.0009, 0.3553], ["Si", 0.0003, 0.7534, 0.3556], ["Si", 0.2472, 0.4965, 0.3572], ["Si", 0.4999, 0.2548, 0.3578], ["Si", 0.7479, 0.9969, 0.3556], ["Si", 0.4985, 0.7517, 0.3554], ["Si", 0.7532, 0.5049, 0.3596], ["Si", 0.125, 0.125, 0.3113], ["Si", 0.375, 0.375, 0.3113], ["Si", 0.125, 0.625, 0.3113], ["Si", 0.375, 0.875, 0.3113], ["Si", 0.625, 0.125, 0.3113], ["Si", 0.875, 0.375, 0.3113], ["Si", 0.625, 0.625, 0.3113], ["Si", 0.875, 0.875, 0.3113], ["Si", 0.0, 0.0, 0.2668], ["Si", 0.25, 0.25, 0.2668], ["Si", 0.0, 0.5, 0.2668], ["Si", 0.25, 0.75, 0.2668], ["Si", 0.5, 0.0, 0.2668], ["Si", 0.75, 0.25, 0.2668], ["Si", 0.5, 0.5, 0.2668], ["Si", 0.75, 0.75, 0.2668], ["Si", 0.125, 0.375, 0.2224], ["Si", 0.375, 0.125, 0.2224], ["Si", 0.125, 0.875, 0.2224], ["Si", 0.375, 0.625, 0.2224], ["Si", 0.625, 0.375, 0.2224], ["Si", 0.875, 0.125, 0.2224], ["Si", 0.625, 0.875, 0.2224], ["Si", 0.875, 0.625, 0.2224], ["Si", 0.0, 0.25, 0.1779], ["Si", 0.25, 0.0, 0.1779], ["Si", 0.0, 0.75, 0.1779], ["Si", 0.25, 0.5, 0.1779], ["Si", 0.5, 0.25, 0.1779], ["Si", 0.75, 0.0, 0.1779], ["Si", 0.5, 0.75, 0.1779], ["Si", 0.75, 0.5, 0.1779], ["Si", 0.125, 0.125, 0.1334], ["Si", 0.375, 0.375, 0.1334], ["Si", 0.125, 0.625, 0.1334], ["Si", 0.375, 0.875, 0.1334], ["Si", 0.625, 0.125, 0.1334], ["Si", 0.875, 0.375, 0.1334], ["Si", 0.625, 0.625, 0.1334], ["Si", 0.875, 0.875, 0.1334], ["Si", 0.0055, 0.9932, 0.0879], ["Si", 0.2514, 0.2484, 0.0905], ["Si", 0.003, 0.4957, 0.0875], ["Si", 0.2542, 0.7467, 0.0859], ["Si", 0.5027, 0.9975, 0.0882], ["Si", 0.7511, 0.2486, 0.088], ["Si", 0.4995, 0.5005, 0.0878], ["Si", 0.7539, 0.7473, 0.0892], ["Si", 0.1317, 0.3686, 0.0437], ["Si", 0.3783, 0.1281, 0.046], ["Si", 0.1326, 0.8717, 0.0394], ["Si", 0.3798, 0.6227, 0.0389], ["Si", 0.6232, 0.3718, 0.0436], ["Si", 0.8731, 0.1155, 0.0449], ["Si", 0.6332, 0.8747, 0.0442], ["Si", 0.8756, 0.6201, 0.0433], ["Si", 0.0159, 0.2211, 0.0037], ["Si", 0.2415, 0.0293, 0.9988], ["Si", 0.9826, 0.7592, 0.9983], ["Si", 0.2784, 0.4663, 0.9969], ["Si", 0.4867, 0.2596, 0.9984], ["Si", 0.7774, 0.9725, 0.9965], ["Si", 0.5291, 0.7399, 0.998], ["Si", 0.7267, 0.5159, 0.9998], ["Y", 0.2114, 0.7303, 0.6303], ["O", 0.9462, 0.877, 0.8919], ["Hf", 0.575, 0.448, 0.8223], ["O", 0.5951, 0.3216, 0.772], ["Hf", 0.3654, 0.0319, 0.7261], ["O", 0.7071, 0.4251, 0.6884], ["O", 0.1243, 0.457, 0.565], ["Hf", 0.2716, 0.397, 0.6232], ["O", 0.1938, 0.0284, 0.6882], ["O", 0.9135, 0.6862, 0.7091], ["O", 0.8367, 0.775, 0.5765], ["O", 0.1477, 0.0336, 0.8342], ["Y", 0.6996, 0.6135, 0.9053], ["Y", 0.5051, 0.0014, 0.9243], ["Y", 0.365, 0.7185, 0.7379], ["Y", 0.2698, 0.2051, 0.8206], ["Hf", 0.2473, 0.8705, 0.8305], ["O", 0.5441, 0.1886, 0.9568], ["Hf", 0.535, 0.1625, 0.6097], ["O", 0.881, 0.8669, 0.9863], ["O", 0.7341, 0.1622, 0.7221], ["O", 0.0348, 0.5223, 0.7836], ["O", 0.8259, 0.0382, 0.5538], ["O", 0.3419, 0.8895, 0.6132], ["O", 0.6333, 0.6321, 0.9804], ["O", 0.5996, 0.2475, 0.5514], ["O", 0.8653, 0.6353, 0.8663], ["O", 0.1855, 0.8464, 0.8935], ["O", 0.0965, 0.2592, 0.7952], ["O", 0.9449, 0.3731, 0.7122], ["O", 0.9168, 0.3623, 0.8766], ["O", 0.5264, 0.5739, 0.7295], ["Hf", 0.9717, 0.127, 0.8128], ["O", 0.353, 0.4719, 0.5662], ["Y", 0.7227, 0.6746, 0.7419], ["O", 0.007, 0.0593, 0.7529], ["O", 0.4437, 0.0904, 0.6617], ["O", 0.1996, 0.9699, 0.5559], ["Hf", 0.3583, 0.8823, 0.5423], ["O", 0.4973, 0.8189, 0.9551], ["Hf", 0.9573, 0.5286, 0.5629], ["O", 0.9519, 0.5114, 0.4959], ["O", 0.9247, 0.1158, 0.8818], ["Hf", 0.779, 0.2163, 0.5507], ["O", 0.1789, 0.2609, 0.6477], ["O", 0.6133, 0.125, 0.4607], ["O", 0.2617, 0.9106, 0.763], ["O", 0.292, 0.2161, 0.7399], ["O", 0.0869, 0.5334, 0.8693], ["O", 0.2835, 0.7703, 0.4908], ["Y", 0.0699, 0.5563, 0.7138], ["Y", 0.0089, 0.8848, 0.5525], ["O", 0.9419, 0.166, 0.6599], ["Y", 0.4289, 0.3211, 0.5246], ["O", 0.1168, 0.1157, 0.9837], ["O", 0.4257, 0.405, 0.6629], ["O", 0.8362, 0.2533, 0.7981], ["Hf", 0.774, 0.3404, 0.745], ["Hf", 0.4925, 0.6062, 0.5686], ["O", 0.2105, 0.4976, 0.9521], ["O", 0.7162, 0.1972, 0.6246], ["O", 0.3643, 0.7168, 0.8111], ["O", 0.9541, 0.2744, 0.959], ["Hf", 0.0437, 0.7251, 0.8881], ["Hf", 0.5706, 0.5367, 0.6631], ["O", 0.1183, 0.129, 0.459], ["O", 0.4623, 0.0812, 0.7786], ["O", 0.7375, 0.8337, 0.4946], ["Hf", 0.9183, 0.4893, 0.832], ["O", 0.7636, 0.4613, 0.9517], ["Y", 0.0921, 0.3745, 0.9157], ["O", 0.4459, 0.9737, 0.493], ["Hf", 0.7936, 0.9712, 0.8792], ["Hf", 0.8563, 0.7646, 0.6469], ["O", 0.1203, 0.7388, 0.8224], ["Hf", 0.7992, 0.0678, 0.6711], ["Y", 0.6531, 0.1147, 0.7965], ["O", 0.4738, 0.518, 0.5004], ["O", 0.99, 0.9358, 0.4868], ["Y", 0.0932, 0.2092, 0.7157], ["O", 0.3173, 0.6987, 0.564], ["O", 0.564, 0.6138, 0.8514], ["O", 0.1881, 0.7349, 0.7015], ["O", 0.1953, 0.2253, 0.8869], ["O", 0.0342, 0.8315, 0.6312], ["O", 0.4533, 0.8739, 0.7061], ["O", 0.661, 0.3981, 0.8729], ["Y", 0.7756, 0.2643, 0.9135], ["O", 0.5458, 0.0058, 0.5797], ["O", 0.2748, 0.3064, 0.4846], ["Y", 0.4057, 0.3823, 0.7372], ["O", 0.1821, 0.5326, 0.6497], ["O", 0.8798, 0.3564, 0.5733], ["O", 0.8174, 0.0007, 0.8145], ["O", 0.7345, 0.0181, 0.9473], ["O", 0.0765, 0.684, 0.552], ["O", 0.6522, 0.1056, 0.8704], ["Y", 0.1127, 0.0377, 0.9074], ["Y", 0.2473, 0.0765, 0.6217], ["O", 0.6196, 0.8035, 0.7806], ["O", 0.4187, 0.9251, 0.8582], ["O", 0.1434, 0.6122, 0.4615], ["O", 0.8712, 0.911, 0.6926], ["O", 0.7956, 0.2584, 0.489], ["O", 0.368, 0.228, 0.5876], ["O", 0.6645, 0.8282, 0.8814], ["O", 0.3895, 0.4015, 0.8157], ["O", 0.7229, 0.9194, 0.6295], ["O", 0.4461, 0.6576, 0.6344], ["Hf", 0.534, 0.7911, 0.8355], ["O", 0.6155, 0.5086, 0.599], ["Y", 0.2182, 0.5542, 0.8148], ["Y", 0.5247, 0.8567, 0.6415], ["Y", 0.8581, 0.3623, 0.6453], ["O", 0.021, 0.6943, 0.9526], ["O", 0.9082, 0.566, 0.6252], ["O", 0.7556, 0.5031, 0.787], ["Y", 0.0644, 0.8923, 0.7173], ["Hf", 0.7058, 0.8929, 0.5561], ["O", 0.3871, 0.366, 0.9844], ["Hf", 0.2148, 0.5857, 0.5282], ["O", 0.3031, 0.0142, 0.9507], ["O", 0.5457, 0.7808, 0.5599], ["O", 0.6344, 0.6399, 0.4598], ["O", 0.2659, 0.526, 0.745], ["O", 0.6802, 0.6972, 0.6702]]}, "definitions": "The barrier for holes is the channel's valence edge less the insulator's, and that for electrons is the insulator's conduction edge less the channel's. By our own rule, the glass's valence edge passes over one filled level for every 20 anions, which in oxides usually puts it 0.2 to 0.7 eV under the highest, and with nitrogen can put it further. Its conduction edge passes over up to as many empty levels that are spread over fewer than ten atoms.", "run_times": ["r²SCAN and HSE06 on the channel's crystal in our DFT code (8 atoms): 26 s on 16 vCPUs (Intel Xeon).", "melt, quench and vibrations of the glass with PET-MAD, 6 runs (99 atoms): 831 to 927 s each on 4 vCPUs (Intel Xeon).", "r²SCAN relaxation of the glass in our DFT code, 6 runs (99 atoms): 112 to 301 s each on 16 vCPUs (AMD EPYC, Intel Xeon).", "levels of the glass in our DFT code, once with HSE06 and twice with dielectric-dependent PBE0, 6 runs (99 atoms): 342 to 863 s each on 16 vCPUs (AMD EPYC, Intel Xeon).", "melt and quench of the insulator on the channel with PET-MAD, 10 runs (214 atoms): 691 to 1,792 s each on 16 vCPUs (AMD EPYC, Intel Xeon).", "r²SCAN relaxation of the stack in our DFT code, 10 runs (214 atoms): 121 to 321 s each on 16 vCPUs (AMD EPYC, Intel Xeon)."]}